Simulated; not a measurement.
{"formula": "La2Ni3IrGa4", "space_group": "P-4m2", "property": "Mössbauer parameters", "of": {"nucleus": "193Ir"}, "method": {"name": "r²SCAN", "program": "dft", "known_error": "These runs use's own PAW data, which differ from the ground state's."}, "notes": ["Spin–orbit coupling is left out, which can move the gradients at and beside Ir. In our tests it moved some heavy elements' by next to nothing, and Bi's in Bi₂Se₃ by over half."], "structure": {"cell": {"a": 4.198, "c": 10.012}, "sites": [["La", "2g", 0, 0.5, 0.251], ["Ni", "1a", 0, 0, 0], ["Ni", "2g", 0, 0.5, 0.6261], ["Ir", "1b", 0.5, 0.5, 0], ["Ga", "1c", 0.5, 0.5, 0.5], ["Ga", "1d", 0, 0, 0.5], ["Ga", "2g", 0, 0.5, 0.8696]], "relaxed_in": "r²SCAN", "starting_structure": "a calculated one from the Alexandria database"}, "values": {"sites": {"Ir": {"isomer_shift_mm_per_s": 0.47, "quadrupole_splitting_mm_per_s": 1.77, "Vzz_1e21_V_per_m2": 11.4, "asymmetry": 0, "Vzz_axis": "along c"}}}, "ground_state": {"method": "r²SCAN", "program": "dft", "energy_above_hull_meV_per_atom": 8, "magnetic_order": "none"}, "notes_on_the_results": {"notes": ["The parameters are for atoms at rest. Velocities are for the γ ray of 73 keV. The splitting has the sign of eQVzz, for the ground level's tabulated quadrupole moment Q of +751 mb (Stone, IAEA, INDC(NDS)-0833, 2021).", "By Löwdin's projections in the DFT code, Ir's d orbitals hold 8.10 electrons, and dxy + dx²−y² − (dxz + dyz)/2 − dz² is −0.12, with z along the axis of Vzz. These counts move charge from anions to cations, so they compare only between sites with like neighbours, and to about 0.03 electron. A positive imbalance makes Vzz more positive, but uneven p orbitals, which aren't counted, often outweigh it.", "The isomer shift is against Ir metal, from the density at the nucleus by a straight line that is fitted to the measured shifts of 7 sites. So few sites make the known error itself unsure, and five of them are complex ions, which we calculated in salts of our own choice."]}, "run_times": {"this_property": ["r²SCAN single point with electric field gradients (10 atoms, 2,250 k-points): 73 s on 4 vCPUs (Intel Xeon).", "r²SCAN single point with electric field gradients on a coarser k-mesh as a check (10 atoms, 1,024 k-points): 83 s on 4 vCPUs (Intel Xeon).", "r²SCAN single point (10 atoms, 486 k-points): 36 s on 4 vCPUs (AMD EPYC).", "Together these used 13 vCPU-minutes."]}}